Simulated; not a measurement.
{"step": "HCHO* → HCO* + H*", "face": "Ru(0001)", "about": "Part of a network of reactions for the thermal atomic layer deposition of Ru on itself. The slab was cut from the crystal at rev-vdW-DF2's lattice (a = 2.711, c = 4.276 Å), and is 6.4 Å thick, with its lowest 50% of atoms held. In rev-vdW-DF2's tests of this slab with Cl, CO and an adatom, a finer k-mesh than the energies' moved an energy of adsorption by up to 0.01 eV (0.5%), a wider cell (where the site was the same) by 0.01 eV (0.6%), and more held layers by 0.07 eV (3.3%), where the percentages are of those energies' mean size.", "method": "Plane-wave PAW DFT in our DFT code. rev-vdW-DF2 made the structures and vibrations, from starts that learned potentials proposed, and r²SCAN+rVV10, optB88-vdW and RPBE are single points on those structures. optB88-vdW is close kin to rev-vdW-DF2, so their agreement shows little, and RPBE has no dispersion, so it binds large fragments too weakly. A star marks what is adsorbed. Each fragment is alone in its cell on a clean face, where a film that grows is crowded and rough. Energies are electronic, with no zero-point energy unless they say so. The slab is Ru64, with its lowest 32 atoms held, in a cell of 1.02 nm² by 22.5 Å, with a dipole correction. Its k-mesh is 2×2 shifted for structures and 3×3 shifted for energies, which are extrapolated from a Gaussian smearing of 0.2 eV. Each energy had a search for lower electronic states. rev-vdW-DF2's also tested for a magnet, and the other methods have spin only where it found one. Wavenumbers are with the slab held still, so by the reduced mass the stretch of a bond to one of its atoms is too low, by up to about half where that atom is much the lighter. Reactants and products are each at their lowest found, and apart, from runs that aren't among those timed here. Free molecules and solids were relaxed in rev-vdW-DF2 too, in cells and meshes of their own, and each method has one cutoff for them and the slab. Atoms count as bonded within 1.22 times the sum of their covalent radii plus 0.1 Å, and hollows of different stacking aren't told apart.", "search": "The learned potential PET-MAD began 18 scans and 40 guesses with the bonds half made, and refined the lowest, which it also tried at 24 other places. Another learned potential climbed from 32 copies of the lowest tops. DFT tried 4 of the lowest paths, and a lower one may exist. Moves between sites and conformers are taken to be faster than the step. One calculator jumped between all these structures, which is the likely cause of any warning on its trajectory's energy.", "known_errors": ["Against 15 barriers of small molecules on Ru, Rh, Ir and NiAl, derived from measurements (three are those of functionals that match molecular beams, one of them RPBE), the mean absolute error was 0.41 eV (46% of the mean size) in rev-vdW-DF2, 0.50 (55%) in r²SCAN+rVV10, 0.35 (39%) in optB88-vdW and 0.16 (18%) in RPBE. On average rev-vdW-DF2 put the 7 from the gas 0.56 eV (77%) too low, the 5 splittings on the surface 0.29 eV (31%) too low and the 3 recombinations 0.28 eV (22%) too high. In rev-vdW-DF2, 29 differences between them of over 0.2 eV (0.87 on average) were 58% off, and 86% had the right sign. So rev-vdW-DF2 missed our pass mark (0.2 eV and 25%, with differences under 50% off and 85% right in sign). RPBE met it. Trends between faces are barely tested. No measured case had a halogen, a precursor or a large ligand, or was on Mo or a silicide.", "A random 162 steps were searched again on PET-MAD alone, about three times as hard and from another seed. In rev-vdW-DF2 its top was over 0.1 eV lower (about 14% of a typical barrier) in 24, and that much higher in 11. Only 10 of the lower ones were converged saddles that lead to the products, and those were at most 0.5 eV lower.", "As a test of the program alone, VASP made r²SCAN+rVV10 single points on the same structures for 1099 steps of smaller fragments without spin. Its barriers differed from our DFT code's by a mean 0.004 eV (0.6% of their mean size), and by at most 0.03."], "outcome": "The top is a saddle that was converged on DFT's forces, with a negative curvature along its mode. DFT relaxations from its two sides gave the structures before and after it. Those could stop at 0.05 eV/Å, so either may be a shelf and no true minimum.", "top_above_the_reactants_eV": {"rev-vdW-DF2": 0.13, "r²SCAN+rVV10": 0.1, "optB88-vdW": 0.21, "RPBE": 0.14, "range": "0.11 eV, 76% of their mean size (0.11 eV without RPBE)"}, "top_above_the_free_molecule_eV": {"rev-vdW-DF2": -1.27, "r²SCAN+rVV10": -1.51, "optB88-vdW": -1.15, "RPBE": -0.45, "range": "1.06 eV, 97% of their mean size (0.36 eV without RPBE)", "signs": "agree"}, "reaction_energy_eV": {"rev-vdW-DF2": -0.42, "r²SCAN+rVV10": -0.5, "optB88-vdW": -0.33, "RPBE": -0.37, "range": "0.17 eV, 42% of their mean size (0.17 eV without RPBE)", "signs": "agree"}, "rates": {"about": "By transition-state theory, at kT/h over the highest in free energy of the top and the two sides, with no tunnelling, diffusion or count of equivalent paths. Where two fragments meet, a constant is per site, and is to be multiplied by both coverages. The adsorbate's atoms vibrate harmonically on a rigid slab, with imaginary modes and those under 50 cm⁻¹ raised to that, which understates the entropy of what is loosely bound.", "°C": [200, 300, 400], "forward": {"rev-vdW-DF2_zero_point_change_to_the_top_eV": -0.15, "rev-vdW-DF2_prefactor_over_the_top_at_300_°C_per_s": "1.8e+13", "log10_rate_constant_per_s": {"rev-vdW-DF2": [13.0, 13.1, 13.1], "r²SCAN+rVV10": [13.0, 13.1, 13.1], "optB88-vdW": [12.5, 12.7, 12.8], "RPBE": [13.0, 13.1, 13.1], "range": [0.5, 0.4, 0.3], "range_without_RPBE": [0.5, 0.4, 0.3]}}, "backward": {"rev-vdW-DF2_zero_point_change_to_the_top_eV": 0.0, "rev-vdW-DF2_prefactor_over_the_top_at_300_°C_per_s": "1.6e+13", "log10_rate_constant_per_s": {"rev-vdW-DF2": [7.0, 8.1, 8.8], "r²SCAN+rVV10": [6.1, 7.4, 8.3], "optB88-vdW": [7.5, 8.5, 9.2], "RPBE": [7.5, 8.5, 9.2], "range": [1.4, 1.1, 0.9], "range_without_RPBE": [1.4, 1.1, 0.9]}}, "from_the_gas": {"about": "Of an ideal gas that is trapped at every collision, and then either leaves or takes this step, on 15 sites a nm².", "collisions_per_site_and_s_at_10_Pa": [15000.0, 13000.0, 12000.0], "log10_chance_per_collision": {"rev-vdW-DF2": [0.0, 0.0, 0.0], "r²SCAN+rVV10": [0.0, 0.0, 0.0], "optB88-vdW": [0.0, 0.0, 0.0], "RPBE": [0.0, -0.1, -0.3], "range": [0.0, 0.1, 0.3], "range_without_RPBE": [0.0, 0.0, 0.0]}}}, "in_rev-vdW-DF2": {"apart": {"HCHO*": "C to 1 Ru; O to 2 Ru", "HCO*": "C to 2 Ru; O to 2 Ru", "H*": "H to 3 Ru"}, "along_the_path": {"before": {"eV_against_the_top_on_the_structures_mesh": -0.08, "parting_C1–H2_Å": 1.21, "bonded": "C to 2 Ru; H to 1 Ru; O to 1 Ru"}, "top": {"eV_against_the_top_on_the_structures_mesh": 0.0, "parting_C1–H2_Å": 1.52, "bonded": "C to 2 Ru; H to 1 Ru; O to 1 Ru"}, "after": {"eV_against_the_top_on_the_structures_mesh": -0.56, "parting_C1–H2_Å": 2.79, "bonded": "C to 2 Ru; H to 3 Ru; O to 2 Ru"}}, "at_the_top": {"bonds_to_the_slab_Å": {"C1–Ru(s)": [2.12, 2.21], "H2–Ru(s)": [1.68], "O4–Ru(s)": [2.06]}, "own_bonds_Å": {"C1–H3": 1.1, "C1–O4": 1.32}, "bader_charge_e": -0.57, "bader_charges_e": {"C1": 0.4, "H2": -0.05, "H3": 0.07, "O4": -0.99}, "work_function_eV": {"clean": 5.3, "with_it": 5.13}, "d_band_centre_of_the_bonded_atoms_when_clean_eV": -1.46, "largest_move_of_a_slab_atom_Å": 0.08, "wavenumbers_cm-1": "674i 84 189 261 375 522 604 891 1148 1221 1801 2924", "structure_Å": "C1 0.00 0.00 1.73; H2 -1.50 -0.20 1.74; H3 0.20 -0.66 2.59; O4 0.34 1.26 1.92; Ru(s) -1.30 -0.32 0.08; Ru(s) 1.41 -0.36 0.06; Ru(s) 0.07 2.07 0.04"}}, "notes": ["No barrier was sought between the gas and its adsorbed state."], "run_times": ["a search for a fragment's poses with the learned potential PET-MAD (68 atoms): 86 s on 16 vCPUs (AMD EPYC).", "a search for a step's saddles with the learned potential PET-MAD (68 atoms): 425 s on 16 vCPUs (AMD EPYC).", "rev-vdW-DF2 search for a saddle and its ends in our DFT code, with the learned potential PET-MAD choosing the steps, 2 runs (68 atoms): 274 to 569 s each on 16 vCPUs (AMD EPYC).", "rev-vdW-DF2 relaxation of a slab in our DFT code (64 atoms): 29 s on 16 vCPUs (AMD EPYC).", "rev-vdW-DF2 single point on a slab in our DFT code, with a search for lower electronic states, 3 runs (64 to 68 atoms): 16 to 310 s each on 16 vCPUs (AMD EPYC).", "r²SCAN+rVV10 single point on a slab in our DFT code, with a search for lower electronic states, 2 runs (64 to 68 atoms): 119 to 130 s each on 16 vCPUs (AMD EPYC).", "optB88-vdW single point on a slab in our DFT code, with a search for lower electronic states, 2 runs (64 to 68 atoms): 32 to 42 s each on 16 vCPUs (AMD EPYC).", "RPBE single point on a slab in our DFT code, with a search for lower electronic states, 2 runs (64 to 68 atoms): 24 to 28 s each on 16 vCPUs (AMD EPYC).", "searches for saddles and their ends with a learned potential, and not DFT (68 atoms): 16 s on one shared H100.", "rev-vdW-DF2 force constants of an adsorbate by finite differences in our DFT code (68 atoms): 264 s on 16 vCPUs (AMD EPYC)."]}